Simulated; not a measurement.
{"formula": "Ti6CN", "space_group": "P-31c", "property": "shifts of the vibrations at Γ with pressure", "method": {"name": "harmonic modes at Γ, from force constants by perturbation theory in r²SCAN, in cells with 2% less and more volume, with the shape and atoms relaxed", "program": "The DFT code, with our own scripts for the modes and their slopes", "known_error": "In our only test on a metal, Sb, the slope was nearly twice the measured one, while in 14 insulators without moments, half of 62 measured slopes, all under 10 cm⁻¹ per GPa, were met within 0.4."}, "notes": ["A Grüneisen parameter is −d ln ν/d ln V, and a slope is that times the frequency over the bulk modulus, both at zero pressure and 0 K.", "In our tests, two codes' Grüneisen parameters differed by up to 0.15 for lines above 170 cm⁻¹, and mostly by up to 0.4 for those from 90 to 150, and none under 90 was compared. For a line near 90 cm⁻¹ that pressure softens fast, they were −5.9 and −4.4.", "In our tests on 20 non-magnetic metals in r²SCAN, 1.5 times the k-points along each axis changed the highest line's Grüneisen parameter by 3% or less in 18, and by 10 and 14% in the other two.", "The k-points can move a metal's low modes far: in our tests a denser mesh raised one by half in one metal, and made a large imaginary one real in another."], "caution": "Some of these results are doubtful; see the notes after them.", "structure": {"cell": {"a": 5.178, "c": 9.72}, "sites": [["Ti", "12i", 0.0103, 0.3317, 0.1235], ["C", "2c", "1/3", "2/3", 0.25], ["N", "2b", 0, 0, 0]], "relaxed_in": "r²SCAN", "starting_structure": "a calculated one from the Alexandria database"}, "values": {"highest_mode_slope_cm-1_per_GPa": 4.9, "highest_mode_gruneisen_parameter": 1.29, "least_gruneisen_parameter_of_modes_from_50_cm-1": -1.9, "modes": [{"frequency_cm-1": 79, "symmetry": "Eu", "allowed_in": "infrared", "gruneisen_parameter": -1.9, "slope_cm-1_per_GPa": -0.9, "kinetic_energy_and_motion": "Ti 85%"}, {"frequency_cm-1": 85, "symmetry": "Eg", "allowed_in": "Raman", "gruneisen_parameter": -1.1, "slope_cm-1_per_GPa": -0.6, "kinetic_energy_and_motion": "Ti 93%"}, {"frequency_cm-1": 106, "symmetry": "Eu", "allowed_in": "infrared", "gruneisen_parameter": -0.4, "slope_cm-1_per_GPa": -0.2, "kinetic_energy_and_motion": "Ti 91%"}, {"frequency_cm-1": 137, "symmetry": "Eg", "allowed_in": "Raman", "gruneisen_parameter": 0.5, "slope_cm-1_per_GPa": 0.4, "kinetic_energy_and_motion": "Ti 100%"}, {"frequency_cm-1": 194, "symmetry": "Eu", "allowed_in": "infrared", "gruneisen_parameter": -0.37, "slope_cm-1_per_GPa": -0.5, "kinetic_energy_and_motion": "Ti 96%"}, {"frequency_cm-1": 216, "symmetry": "Eg", "allowed_in": "Raman", "gruneisen_parameter": 1.22, "slope_cm-1_per_GPa": 1.7, "kinetic_energy_and_motion": "Ti 100%"}, {"frequency_cm-1": 217, "symmetry": "Eu", "allowed_in": "infrared", "gruneisen_parameter": 1.12, "slope_cm-1_per_GPa": 1.5, "kinetic_energy_and_motion": "Ti 99%"}, {"frequency_cm-1": 219, "symmetry": "A2g", "allowed_in": "neither Raman nor infrared", "gruneisen_parameter": 1.39, "slope_cm-1_per_GPa": 1.9, "kinetic_energy_and_motion": "Ti 97%"}, {"frequency_cm-1": 222, "symmetry": "Eg", "allowed_in": "Raman", "gruneisen_parameter": 1.45, "slope_cm-1_per_GPa": 2.0, "kinetic_energy_and_motion": "Ti 94%"}, {"frequency_cm-1": 224, "symmetry": "A1u", "allowed_in": "neither Raman nor infrared", "gruneisen_parameter": 1.45, "slope_cm-1_per_GPa": 2.0, "kinetic_energy_and_motion": "Ti 96%"}, {"frequency_cm-1": 234, "symmetry": "A2u", "allowed_in": "infrared", "gruneisen_parameter": 1.3, "slope_cm-1_per_GPa": 1.9, "kinetic_energy_and_motion": "Ti 97%"}, {"frequency_cm-1": 239, "symmetry": "Eg", "allowed_in": "Raman", "gruneisen_parameter": 1.28, "slope_cm-1_per_GPa": 1.9, "kinetic_energy_and_motion": "Ti 99%"}, {"frequency_cm-1": 240, "symmetry": "A2g", "allowed_in": "neither Raman nor infrared", "gruneisen_parameter": 1.02, "slope_cm-1_per_GPa": 1.5, "kinetic_energy_and_motion": "Ti 99%"}, {"frequency_cm-1": 244, "symmetry": "Eu", "allowed_in": "infrared", "gruneisen_parameter": 1.08, "slope_cm-1_per_GPa": 1.7, "kinetic_energy_and_motion": "Ti 95%"}, {"frequency_cm-1": 250, "symmetry": "A1g", "allowed_in": "Raman", "gruneisen_parameter": 1.61, "slope_cm-1_per_GPa": 2.5, "kinetic_energy_and_motion": "Ti 100%"}, {"frequency_cm-1": 259, "symmetry": "Eg", "allowed_in": "Raman", "gruneisen_parameter": 1.82, "slope_cm-1_per_GPa": 3.0, "kinetic_energy_and_motion": "Ti 100%"}, {"frequency_cm-1": 265, "symmetry": "A1u", "allowed_in": "neither Raman nor infrared", "gruneisen_parameter": 1.24, "slope_cm-1_per_GPa": 2.1, "kinetic_energy_and_motion": "Ti 99%"}, {"frequency_cm-1": 272, "symmetry": "A1g", "allowed_in": "Raman", "gruneisen_parameter": 1.47, "slope_cm-1_per_GPa": 2.5, "kinetic_energy_and_motion": "Ti 100%"}, {"frequency_cm-1": 311, "symmetry": "A2u", "allowed_in": "infrared", "gruneisen_parameter": 0.51, "slope_cm-1_per_GPa": 1.0, "kinetic_energy_and_motion": "Ti 93%"}, {"frequency_cm-1": 350, "symmetry": "A1u", "allowed_in": "neither Raman nor infrared", "gruneisen_parameter": 0.82, "slope_cm-1_per_GPa": 1.8, "kinetic_energy_and_motion": "Ti 94%"}, {"frequency_cm-1": 354, "symmetry": "A2g", "allowed_in": "neither Raman nor infrared", "gruneisen_parameter": 0.97, "slope_cm-1_per_GPa": 2.2, "kinetic_energy_and_motion": "Ti 96%"}, {"frequency_cm-1": 390, "symmetry": "A1g", "allowed_in": "Raman", "gruneisen_parameter": 1.06, "slope_cm-1_per_GPa": 2.6, "kinetic_energy_and_motion": "Ti 100%"}, {"frequency_cm-1": 545, "symmetry": "A2u", "allowed_in": "infrared", "gruneisen_parameter": 1.4, "slope_cm-1_per_GPa": 4.8, "kinetic_energy_and_motion": "N 71%; stretches Ti–N"}, {"frequency_cm-1": 557, "symmetry": "A1u", "allowed_in": "neither Raman nor infrared", "gruneisen_parameter": 1.4, "slope_cm-1_per_GPa": 4.9, "kinetic_energy_and_motion": "N 89%; stretches Ti–N"}, {"frequency_cm-1": 563, "symmetry": "Eu", "allowed_in": "infrared", "gruneisen_parameter": 1.47, "slope_cm-1_per_GPa": 5.2, "kinetic_energy_and_motion": "N 79%, Ti 17%; stretches Ti–N"}, {"frequency_cm-1": 568, "symmetry": "A2g", "allowed_in": "neither Raman nor infrared", "gruneisen_parameter": 1.01, "slope_cm-1_per_GPa": 3.6, "kinetic_energy_and_motion": "C 92%; stretches Ti–C"}, {"frequency_cm-1": 571, "symmetry": "Eu", "allowed_in": "infrared", "gruneisen_parameter": 1.43, "slope_cm-1_per_GPa": 5.1, "kinetic_energy_and_motion": "N 86%; stretches Ti–N"}, {"frequency_cm-1": 600, "symmetry": "A2u", "allowed_in": "infrared", "gruneisen_parameter": 1.04, "slope_cm-1_per_GPa": 3.9, "kinetic_energy_and_motion": "C 77%, N 19%; stretches Ti–C"}, {"frequency_cm-1": 604, "symmetry": "Eg", "allowed_in": "Raman", "gruneisen_parameter": 1.26, "slope_cm-1_per_GPa": 4.8, "kinetic_energy_and_motion": "C 86%; stretches Ti–C"}, {"frequency_cm-1": 607, "symmetry": "Eu", "allowed_in": "infrared", "gruneisen_parameter": 1.29, "slope_cm-1_per_GPa": 4.9, "kinetic_energy_and_motion": "C 80%; stretches Ti–C"}], "bulk_modulus_GPa": 159, "percent_change_of_axes_for_1_percent_of_volume": {"a": 0.35, "c": 0.31}}, "ground_state": {"method": "r²SCAN", "program": "dft", "energy_above_hull_meV_per_atom": 58, "magnetic_order": "none"}, "notes_on_the_results": {"notes": ["If it's really a metal, free electrons largely hide the infrared lines.", "A separate calculation of its harmonic spectrum, by frozen waves, found no imaginary mode at its own wavevectors."]}, "run_times": {"this_property": ["r²SCAN relaxation in a fixed cell, 2 runs (16 atoms, 500 k-points): 3 s (2 steps) and 3 s (3 steps) on one H100 GPU.", "r²SCAN relaxation in a fixed cell (16 atoms, 500 k-points, 3 steps): 1.7 min on 4 vCPUs (Intel Xeon Platinum 8175M).", "r²SCAN relaxation in a fixed cell, 2 runs (16 atoms, 500 k-points): 12 s (1 step) and 21 s (2 steps) on 16 vCPUs (Intel Xeon).", "r²SCAN DFPT Γ-point phonons with their ground state, 3 runs (16 atoms, 500 k-points): 34 to 52 min each on 16 vCPUs (Intel Xeon), summing to 2.1 h.", "Together these used 33 vCPU-hours and 7 s of an H100."]}}